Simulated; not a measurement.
{"formula": "Sc5NiIr4", "space_group": "P4/mmm", "property": "relaxed structure and formation energy", "method": {"name": "r²SCAN", "program": "dft", "known_error": "On magnetic metals in our tests, it missed measured formation enthalpies by 0.08 eV per atom and volumes by 2% on average. Its competing phases and elements may have used any of our builds. Put on one zero, their energies agreed within 0.13 meV per atom in nine of ten, but about one magnetic run in fifty ended in another state."}, "notes": ["A learned potential took the relaxation's first steps, and DFT finished it. No distortion of lower symmetry was looked for, except any that an order of spins or orbitals brings, so the crystal may be unstable against one.", "The hull is built from a list of measured and predicted phases of these elements, in the same method. Most of those were relaxed by a learned potential and then loosely by DFT, which in a few left the potential's cell as it was.", "In our tests the cohesive energies of 22 transition metals missed by 0.4 eV per atom on average, and a compound carries its elements' errors in proportion.", "The states at the Fermi level are averaged over about 0.1 eV.", "A label such as Sc1 counts that element's sites, in the structure's order.", "The formation energy is relative to hcp Sc (ferromagnetic in r²SCAN, unlike the real metal; the moments lower that metal by about 40 meV per Sc atom), ferromagnetic fcc Ni and fcc Ir.", "Our list of phases has no other structure of this formula, so none was compared."], "caution": "Some of these results are doubtful; see the notes after them.", "structure": {"cell": {"a": 3.17, "c": 16.325}, "sites": [["Sc", "1a", 0, 0, 0], ["Sc", "2g", 0, 0, 0.2014], ["Sc", "2g", 0, 0, 0.4027], ["Ni", "1d", 0.5, 0.5, 0.5], ["Ir", "2h", 0.5, 0.5, 0.1008], ["Ir", "2h", 0.5, 0.5, 0.3032]], "relaxed_in": "r²SCAN", "before_relaxation": {"source": "a calculated one from the Alexandria database", "space_group": "P4/mmm", "cell": {"a": 3.163, "c": 16.707}, "sites": [["Sc", "1a", 0, 0, 0], ["Sc", "2g", 0, 0, 0.2011], ["Sc", "2g", 0, 0, 0.4022], ["Ni", "1d", 0.5, 0.5, 0.5], ["Ir", "2h", 0.5, 0.5, 0.1007], ["Ir", "2h", 0.5, 0.5, 0.3029]]}}, "values": {"formation_energy_eV_per_atom": -0.991, "energy_above_hull_meV_per_atom": 13, "cohesive_energy_eV_per_atom": 6.32, "band_gap_eV": 0.0, "states_at_fermi_level_per_eV_per_atom": 0.31, "unenhanced_sommerfeld_coefficient_mJ_per_K2_per_mol_of_atoms": 0.73, "density_g_per_cm3": 10.65, "volume_Å3_per_atom": 16.41, "magnetic_order": "antiferromagnetic", "kind_of_order_is_decided_in_this_method": true, "net_moment_μB_per_formula_unit": 0.0, "dimensions_of_bonding": 3, "is_polar": false, "nearest_neighbours_Å": {"Sc–Ni": 2.75, "Sc–Ir": 2.77}, "neighbours": {"Sc1": "8 Ir at 2.78 Å and 6 Sc (4 at 3.17 and 2 at 3.29 Å)", "Sc2": "8 Ir (4 at 2.78 and 4 at 2.79 Å) and 6 Sc (4 at 3.17 and 2 at 3.29 Å)", "Sc3": "4 Ni at 2.75 Å, 4 Ir at 2.77 Å and 6 Sc (4 at 3.17, 1 at 3.18 and 1 at 3.29 Å)", "Ni": "8 Sc at 2.75 Å, 4 Ni at 3.17 Å and 2 Ir at 3.21 Å", "Ir1": "8 Sc at 2.78 Å and 4 Ir at 3.17 Å", "Ir2": "8 Sc (4 at 2.77 and 4 at 2.79 Å), 4 Ir at 3.17 Å and 1 Ni at 3.21 Å"}, "lowest_mixture_of_other_formulas": [{"formula": "ScIr", "space_group": "Pm-3m", "share_of_atoms": 0.6, "formation_energy_eV_per_atom": -1.122, "structure_is_from": "the Materials Project"}, {"formula": "Sc2NiIr", "space_group": "Fm-3m", "share_of_atoms": 0.4, "formation_energy_eV_per_atom": -0.826, "structure_is_from": "the Materials Project"}], "energy_above_that_mixture_meV_per_atom": 13}, "notes_on_the_results": {"notes": ["The relaxed crystal is itself among the listed phases, one from Alexandria.", "DFT often gives a metal weak moments that the real one lacks, so this one's may not be real.", "Its bands and formation energy have no values with spin–orbit coupling, since the further runs for that didn't find the crystal's magnetic state again. Those runs have no gap, with the coupling or without it."]}, "run_times": {"relaxation_and_ground_state": ["The learned potential PET-OMat, first guess at the structure, which DFT may not use (10 atoms): 8 s on 4 vCPUs (Intel Xeon).", "r²SCAN single point, 6 runs (10 atoms): from 11 s (256 k-points, light settings) to 53 s (512 k-points, spin-polarised) on 4 vCPUs (AMD EPYC), summing to 2.9 min.", "r²SCAN single point, 6 runs (20 atoms, spin-polarised): from 16 s (128 k-points, light settings) to 35 s (256 k-points) on 16 vCPUs (AMD EPYC), summing to 2.0 min.", "r²SCAN relaxation, 4 runs (spin-polarised): from 24 s (10 atoms, 288 k-points, 6 steps) to 57 s (20 atoms, 256 k-points, 5 steps) on 16 vCPUs (AMD EPYC), summing to 2.5 min.", "r²SCAN single point with band energies (20 atoms, 256 k-points, bands at 113 k-points, spin-polarised): 60 s on 16 vCPUs (AMD EPYC).", "r²SCAN single point with density of states, 2 runs (20 atoms, 81 k-points, 648-point k-mesh for the density of states, spin-polarised): 25 to 46 s each on 16 vCPUs (AMD EPYC).", "r²SCAN+SOC single point with density of states (20 atoms, 81 k-points, 648-point k-mesh for the density of states): 3.1 min on 16 vCPUs (AMD EPYC).", "Together these used 2.8 vCPU-hours."]}}